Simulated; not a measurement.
{"formula": "Ba2MgBi2", "space_group": "Cmc2_1", "property": "point defect", "of": {"defect": "Mg on Ba's site", "site": ["Ba", "4a", 0, 0.0325, 0]}, "method": {"name": "r²SCAN+rVV10 supercell at one k-point, searched from several starting structures in PBEsol, corrected for its size, and set against HSE06's band edges", "program": "VASP 6.6.1, with our DFT code for the band edges and the permittivity, and pydefect 0.10.1 for the correction"}, "notes": ["Charges from +2 to −2 were calculated, in a supercell of 50 atoms whose images lie 12.9 Å apart. There, at one mean-value k-point, away from Γ, VASP relaxed 18 defect structures with PBEsol, and then, with r²SCAN+rVV10, the best at each charge that the defect held. A relaxation stops, often at its first step in the second functional, once it is predicted to gain under 4 meV more in the first or 8 meV in the second, and that gain is counted. One that runs out of steps may have up to 50 meV left. The size correction (after Kumagai and Oba) uses a static permittivity of 16.1 to 16.4 by axis. Of two sites it is on the one that is lowest at a charge of 0, by 0.42 eV in PBEsol. Its other charges were started only there, and on another site its levels may differ.", "An electron that might trap itself beside it wasn't sought. Only the nearest neighbours are listed, so longer bonds may be left out.", "The remaining notes are on the crystal's structure and ground state.", "The ground state's two gaps alone don't show whether spin–orbit coupling has inverted the bands.", "Without spin–orbit coupling, the gap in r²SCAN+rVV10 of a compound of Pb, Bi or Po can be far wider than the real one, as it is in PbTe and Bi₂Te₃.", "With spin–orbit coupling a gap in r²SCAN+rVV10 is usually too narrow, unless the bands are inverted, so it needn't be nearer the real one than the gap without."], "caution": "Some of these results are doubtful; see the notes after them.", "structure": {"cell": {"a": 4.996, "b": 18.659, "c": 8.538}, "sites": [["Ba", "4a", 0, 0.0325, 0], ["Ba", "4a", 0, 0.205, 0.3254], ["Mg", "4a", 0, 0.4076, 0.148], ["Bi", "4a", 0, 0.1686, 0.7278], ["Bi", "4a", 0, 0.4372, 0.7929]], "relaxed_in": "r²SCAN+rVV10", "starting_structure": "a calculated one from the Open Quantum Materials Database"}, "values": {"host_band_gap_eV": 0.95, "stable_charges": [0], "transition_levels": [], "formation_energy_with_fermi_level_at_valence_band_top_eV": {"+2": 1.59, "0": 0.85}, "formation_energy_with_fermi_level_in_mid_gap_eV": 0.85, "growth_for_these_energies": {"favours_the_defect": "most", "chemical_potentials_from_elements_at_0_K_eV": {"Mg": 0.0, "Ba": -1.15}, "in_equilibrium_with": ["solid BaMg₂Bi₂ from the Materials Project"]}, "opposite_growth": {"chemical_potentials_from_elements_at_0_K_eV": {"Mg": 0.0, "Ba": -0.77}, "in_equilibrium_with": ["solid Ba₃Bi₂ (structure by analogy)"], "adds_to_formation_energy_eV": 0.38}}, "ground_state": {"method": "r²SCAN+rVV10", "program": "our DFT code", "energy_above_hull_meV_per_atom": 0, "magnetic_order": "none"}, "notes_on_the_results": {"notes": ["Aligned by the mean electrostatic potential, HSE06's valence-band top lies 0.16 eV below r²SCAN+rVV10's, and its conduction-band bottom level with r²SCAN+rVV10's, whose gap is 0.79 eV with the supercell's settings. These values leave out spin–orbit coupling, which narrows the ground state's gap by 0.42 eV. Unless it is said below, a deep level stays put while those edges move, so its depth changes by that edge's shift.", "The defect is neutral at every Fermi level, with no level in the gap. No positive state was found to be stable in the gap (though the crossing (+2/0) lies only 0.37 eV inside the valence band).", "At a charge of 0, it has 4 Bi at 3.02 to 3.68 Å and 4 Mg at 3.55 to 3.82 Å, where Ba had 5 Bi at 3.44 to 3.58 Å and 4 Mg at 3.64 to 4.06 Å (of which 1 Bi is now 3.82 Å away), and lies 0.4 Å off the site.", "At a charge of +2 it or the atoms near it can rearrange, but the best such structure that was found misses being stable by 0.75 eV where it comes nearest: it has 4 Bi at 3.04 to 3.19 Å and 3 Mg at 3.09 to 3.99 Å, where Ba had 5 Bi at 3.44 to 3.58 Å and 4 Mg at 3.64 to 4.06 Å (of which 1 Mg is now 5.01 Å away and 1 Bi is now 3.82 Å away), and lies 0.7 Å off the site, and 2 Bi atoms have moved 0.8 to 1.0 Å towards the defect's site, and two Bi have formed a bond of 3.49 Å.", "Another form of this crystal is 3 meV per atom lower, so this one may be unstable to a distortion that this supercell can't hold."], "on_the_method": {"known_error": "This sort of defect wasn't checked systematically, but donors' levels deeper than 0.1 eV were 0.4 eV from measured ones on average, and anion vacancies' 0.6 eV; formation energies were 0.5 eV off for Schottky and Frenkel pairs, nearly all in halides, and a like calculation of neutral oxygen vacancies was 0.8 eV off."}}, "run_times": {"this_property": ["Our DFT code, r²SCAN single point, 2 runs (10 atoms): 17 s (24 k-points) and 34 s (144 k-points) on 4 vCPUs (AMD EPYC).", "Our DFT code, r²SCAN single point with band energies (10 atoms, 60 k-points, bands at 102 k-points): 25 s on 16 vCPUs (AMD EPYC).", "Our DFT code, r²SCAN single point with band energies (10 atoms, 60 k-points, bands at 11 k-points): 23 s on 4 vCPUs (AMD EPYC).", "Our DFT code, HSE06 single point with band energies (10 atoms, 48 k-points, bands at 2 k-points): 2.0 min on 32 vCPUs (AMD EPYC).", "Our DFT code, r²SCAN single point with band energies (10 atoms, 48 k-points, bands at 4 k-points): 14 s on 4 vCPUs (Intel Xeon).", "Our DFT code, r²SCAN DFPT Γ-point phonons, permittivity and Born charges with their ground state (10 atoms, 60 k-points, 540-point k-mesh for the density and further k-points of its own for the field's response): 3.2 min on 16 vCPUs (AMD EPYC).", "pydefect, finite-size charge corrections, 14 runs: 2 to 3 s each on 4 vCPUs (AMD EPYC), summing to 34 s.", "Its runs, timed or not, include those on the perfect crystal, and any on an element, but not those behind its hull of competing phases."]}}